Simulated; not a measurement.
{"formula": "Ag2CdSnS4", "space_group": "Pmn2_1", "property": "Seebeck coefficient against doping and temperature", "of": {"carriers": "holes"}, "method": {"name": "Boltzmann equation at a constant relaxation time, on r²SCAN's bands with spin–orbit coupling and without rVV10", "program": "The DFT code and BoltzTraP2 26.3.1", "known_error": "In our tests on 18 doped crystals with gaps under 1 eV in r²SCAN, it missed 76 measured coefficients by 24 μV/K in the median, and nine in ten by under 100."}, "notes": ["BoltzTraP2 interpolated the bands from 125 k-points that symmetry leaves distinct, and misses further points near the edges by about 3 meV.", "Each mass is that of one parabolic band with as many holes and the same conductivity or Seebeck coefficient. Those are of the holes alone, and count the undoped crystal's own among them.", "The values without an axis are for grains of all orientations side by side.", "While one sign of carrier conducts, the coefficient depends on how the relaxation time changes with energy, and not on its length. The second set of values has scattering in proportion to the density of states, which in doped crystals missed measurements by more, nearly always falling short, and sometimes had the wrong sign.", "Doping only moves the Fermi level in the static crystal's bands, which is crude at 10²¹ per cm³. Phonon drag and polarons are left out, and whether the crystal can be so doped or so heated isn't calculated.", "The remaining notes are on the crystal's structure and ground state.", "r²SCAN+rVV10 puts Cu's and Ag's filled d levels too high, so such a compound's gap is typically 0.6 to 1.1 eV too narrow, and can close."], "caution": "Some of these results are doubtful; see the notes after them.", "structure": {"cell": {"a": 7.993, "b": 7.169, "c": 6.752}, "sites": [["Ag", "4b", 0.2461, 0.1727, 0], ["Cd", "2a", 0, 0.3463, 0.4821], ["Sn", "2a", 0, 0.6691, 0.9857], ["S", "2a", 0, 0.3555, 0.8596], ["S", "2a", 0, 0.6725, 0.3424], ["S", "4b", 0.2433, 0.838, 0.8715]], "relaxed_in": "r²SCAN+rVV10", "starting_structure": "a calculated one from the Open Quantum Materials Database"}, "values": {"net_doping_per_cm3": [1e+18, 1e+19, 1e+20, 1e+21], "seebeck_coefficient_microvolt_per_K": {"300 K": [504, 309, 139, 60], "600 K": [621, 427, 241, 116], "900 K": [102, 492, 314, 155]}, "seebeck_coefficient_with_scattering_by_density_of_states_microvolt_per_K": {"300 K": [433, 240, 78, 4], "600 K": [474, 340, 155, 30], "900 K": [-462, 137, 212, 64]}, "seebeck_coefficient_by_axis_microvolt_per_K": {"a": {"300 K": [495, 300, 131, 56], "600 K": [611, 416, 231, 109], "900 K": [294, 487, 302, 145]}, "b": {"300 K": [524, 328, 148, 70], "600 K": [626, 437, 249, 134], "900 K": [-178, 489, 333, 180]}, "c": {"300 K": [536, 341, 167, 66], "600 K": [652, 460, 271, 124], "900 K": [-36, 510, 339, 169]}}, "conductivity_over_relaxation_time_1e18_per_ohm_m_s": {"300 K": [0.033, 0.33, 2.8, 17], "600 K": [0.024, 0.24, 2.3, 17], "900 K": [0.042, 0.2, 1.9, 16]}, "conductivity_over_relaxation_time_by_axis_1e18_per_ohm_m_s": {"a": {"300 K": [0.076, 0.74, 6.0, 33], "600 K": [0.051, 0.51, 4.6, 32], "900 K": [0.064, 0.39, 3.7, 29]}, "b": {"300 K": [0.01, 0.1, 0.96, 5.7], "600 K": [0.0083, 0.083, 0.79, 6.2], "900 K": [0.026, 0.073, 0.69, 6.1]}, "c": {"300 K": [0.014, 0.14, 1.4, 14], "600 K": [0.014, 0.14, 1.4, 13], "900 K": [0.035, 0.13, 1.3, 12]}}, "undoped_seebeck_coefficient_microvolt_per_K": {"600 K": -472, "900 K": -328}, "undoped_seebeck_coefficient_with_scattering_by_density_of_states_microvolt_per_K": {"600 K": -623, "900 K": -408}, "undoped_seebeck_coefficient_by_axis_microvolt_per_K": {"a": {"600 K": -293, "900 K": -214}, "b": {"600 K": -606, "900 K": -417}, "c": {"600 K": -565, "900 K": -379}}, "undoped_conductivity_over_relaxation_time_1e18_per_ohm_m_s": {"600 K": 0.003, "900 K": 0.063}, "undoped_conductivity_over_relaxation_time_by_axis_1e18_per_ohm_m_s": {"a": {"600 K": 0.0035, "900 K": 0.071}, "b": {"600 K": 0.0026, "900 K": 0.055}, "c": {"600 K": 0.003, "900 K": 0.064}}, "undoped_carriers_of_each_sign_per_cm3": {"600 K": 1.6e+16, "900 K": 3.9e+17}, "fermi_level_below_the_valence_band_top_eV": {"300 K": [-0.09, -0.03, 0.05, 0.21], "600 K": [-0.25, -0.13, 0.0, 0.19], "900 K": [-0.42, -0.26, -0.07, 0.15]}, "conductivity_mass_in_electron_masses": {"300 K": [0.84, 0.86, 1.0, 1.6], "600 K": [1.2, 1.2, 1.2, 1.7], "900 K": [1.4, 1.4, 1.5, 1.8]}, "seebeck_mass_in_electron_masses": {"300 K": [1.1, 1.1, 1.2, 2.0], "600 K": [1.4, 1.4, 1.5, 2.2], "900 K": [1.7, 1.7, 1.8, 2.1]}, "highest_power_factor_over_relaxation_time_1e10_W_per_m_K2_s": {"300 K": 6.3, "600 K": 23, "900 K": 37}, "doping_at_that_power_factor_per_cm3": {"300 K": 1e+21, "600 K": 1e+21, "900 K": 1e+21}, "seebeck_coefficient_at_that_power_factor_microvolt_per_K": {"300 K": 60, "600 K": 116, "900 K": 155}, "with_a_coefficient_of_at_least_100_microvolt_per_K": {"highest_power_factor_over_relaxation_time_1e10_W_per_m_K2_s": {"300 K": 5.4}, "doping_at_that_power_factor_per_cm3": {"300 K": 1e+20}, "seebeck_coefficient_at_that_power_factor_microvolt_per_K": {"300 K": 137}}, "gap_of_these_bands_eV": 0.75}, "ground_state": {"method": "r²SCAN+rVV10", "program": "dft", "energy_above_hull_meV_per_atom": 8, "magnetic_order": "none"}, "notes_on_the_results": {"notes": ["The undoped crystal's own electrons and holes change the coefficient by 10 μV/K or more up to 10¹⁹ per cm³ at 900 K, and the second set's often at heavier doping and lower temperature too. Those values hang on the gap, and on giving electrons and holes the same relaxation time. r²SCAN usually makes a gap too narrow. HSE06 gives these bands a gap of 1.41 eV.", "The bands have a gap of 0.75 eV, against a gap of 0.76 eV without spin–orbit coupling.", "Within 0.3 eV of their top, the valence bands have maxima at Γ (one valley), at Γ (one valley, 0.19 eV lower), at Γ (one valley, 0.21 eV lower), at Γ (one valley, 0.27 eV lower) and further off at other points. Valleys with a barrier of under 15 meV between them count as one.", "The undoped values hang on the gap, and the coefficient above all on the assumption that electrons and holes have the same relaxation time. At 600 K they hold only for a perfect crystal, since a real one's defects can outnumber so few carriers. At 300 K the gap is too wide for the sums to give them.", "The highest power factor is sought among the dopings of 10¹⁷ to 10²¹ per cm³ that give the coefficient the carriers' own sign, and leave the Fermi level within 0.5 eV of the gap. At 300, 600 and 900 K it is still rising at one of those limits. At 300 K its coefficient is under 100 μV/K in size, so the carriers' own conduction of heat would leave a poor thermoelectric."]}, "run_times": {"this_property": ["r²SCAN single point, 2 runs (16 atoms): 20 s (36 k-points) and 34 s (96 k-points) on 4 vCPUs (AMD EPYC).", "r²SCAN single point with band energies (16 atoms, 72 k-points, bands at 93 k-points): 33 s on 16 vCPUs (AMD EPYC).", "r²SCAN single point with band energies (16 atoms, 72 k-points, bands at 4 k-points): 25 s on 4 vCPUs (AMD EPYC).", "r²SCAN+SOC single point with band energies, 4 runs (16 atoms, 54 k-points): from 26 s (bands at 26 k-points) to 83 s (bands at 45 k-points) on 16 vCPUs, summing to 3.2 min.", "BoltzTraP2, band interpolation and Boltzmann transport (16 atoms, 18 bands, 125 irreducible k-points): 8 s on 4 vCPUs (AMD EPYC).", "BoltzTraP2, band interpolation and search for valleys (16 atoms, 18 bands, 125 irreducible k-points): 6 s on 4 vCPUs (AMD EPYC).", "Together these used 66 vCPU-minutes."]}}